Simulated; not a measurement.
{"formula": "SrZn2(AsO4)2", "space_group": "P2_1/c", "property": "point defect", "of": {"defect": "O vacancy", "site": ["O", "4e", 0.0607, 0.6255, 0.6151]}, "method": {"name": "HSE06 supercell at one k-point, with the atoms held where r²SCAN left them after a search in PBEsol, and corrected for its size", "program": "VASP 6.6.1, with our DFT code for the band gap and the permittivities, and pydefect 0.10.1 for the correction", "known_error": "Seven anion vacancies' levels were 0.5 eV from measured ones on average."}, "notes": ["Only the nearest neighbours are listed, so longer bonds may be left out.", "The remaining notes are on the crystal's structure and ground state.", "The gap in r²SCAN is typically 20 to 30% too narrow, by our tests."], "caution": "Some of these results are doubtful; see the notes after them.", "structure": {"cell": {"a": 8.597, "b": 9.753, "c": 9.278, "beta": 92.06}, "sites": [["Sr", "4e", 0.2487, 0.0834, 0.1149], ["Zn", "4e", 0.0769, 0.6851, 0.0485], ["Zn", "4e", 0.4276, 0.0735, 0.7217], ["As", "4e", 0.0595, 0.0827, 0.7512], ["As", "4e", 0.4503, 0.7033, 0.062], ["O", "4e", 0.0195, 0.0647, 0.312], ["O", "4e", 0.0607, 0.6255, 0.6151], ["O", "4e", 0.0693, 0.2002, 0.6189], ["O", "4e", 0.2382, 0.0664, 0.8324], ["O", "4e", 0.2832, 0.6322, 0.0002], ["O", "4e", 0.4164, 0.2056, 0.5677], ["O", "4e", 0.4283, 0.6331, 0.6186], ["O", "4e", 0.4746, 0.1037, 0.3025]], "relaxed_in": "r²SCAN", "starting_structure": "a measured one from the Crystallography Open Database"}, "values": {"host_band_gap_eV": 5.08, "stable_charges": [2, 0], "further_charges_may_be_stable": true, "transition_levels": [{"charges": "+2/0", "above_valence_band_eV": 1.89, "below_conduction_band_eV": 3.19}]}, "ground_state": {"method": "r²SCAN", "program": "our DFT code", "energy_above_hull_meV_per_atom": 0, "magnetic_order": "none"}, "notes_on_the_results": {"notes": ["Charges from +2 to 0 were calculated, in a supercell of 104 atoms whose images lie 12.4 Å apart. There, at one mean-value k-point, away from Γ, VASP relaxed ten defect structures with PBEsol, and then, with r²SCAN, the best at each charge that the defect held. A relaxation stops, often at its first step in the second functional, once it is predicted to gain under 4 meV more in the first or 8 meV in the second, and that gain is counted. One that runs out of steps may have up to 50 meV left. The size correction (after Kumagai and Oba) uses a static permittivity of 7.1 to 7.6 by axis. Of three sites it is on the one that is lowest at a charge of +2, by 0.03 and 0.40 eV in PBEsol. Its other charges were started only there, and on another site its levels may differ. Of the eight sites that O has, only three were calculated.", "VASP then ran HSE06 on three of the defect's structures and on the perfect cell, with the atoms held. Those are the states that were stable in r²SCAN or might become so, and the hybrid hasn't tested any other charge. The valence-band top is the perfect cell's highest level, moved by r²SCAN's step from its k-point to the true top, and the gap of 5.1 eV is HSE06's by our DFT code.", "As the Fermi level rises through the gap, the defect's charge goes from +2 to 0. (+2/0) lies 1.89 eV above the valence-band top and 3.19 eV below the conduction-band bottom. It takes more than one electron at once (negative U), and there the charge +1 lies 0.48 eV higher. No negative state was found to be stable in the gap.", "Counting from the valence-band top, the study from r²SCAN's energies, in the same gap, has (+2/0) at 1.83 eV.", "At a charge of +2, one As atom nearby moves 1.1 Å away from the site, and then has 4 O at 1.67 to 1.89 Å. At a charge of 0, its nearest As (at first 1.70 Å away) moves about 0.3 Å inwards, and its nearest Zn (at first 1.95 Å away) moves about 0.15 Å inwards.", "No run was made at a negative charge, since the search stops where PBEsol shows no level of the defect's own for more electrons, so such a state isn't ruled out.", "HSE06 often makes so wide a gap too narrow, by a few tenths of an eV or, in the widest, by over 2 eV, so levels may lie further from one edge or both than is given, and one just inside the true gap may be missed."]}, "run_times": {"this_property": ["Our DFT code, r²SCAN single point (52 atoms, 16 k-points): 14 s on 16 vCPUs (AMD EPYC).", "Our DFT code, HSE06 single point (52 atoms, 8 k-points): 3.6 min on 32 vCPUs (AMD EPYC).", "Our DFT code, r²SCAN single point with band energies (52 atoms, 36 k-points, bands at 4 k-points): 24 s on 16 vCPUs (AMD EPYC).", "Our DFT code, r²SCAN DFPT Γ-point phonons, permittivity and Born charges with their ground state (52 atoms, 16 k-points, further k-points of its own for the field's response): 5.8 min on 16 vCPUs (AMD EPYC).", "pydefect, finite-size charge corrections, 10 runs: 2 to 3 s each on 4 vCPUs, summing to 21 s.", "Its runs, timed or not, include those on the perfect crystal, and the semilocal search for the defect's structures."]}}